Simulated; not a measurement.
{"property": "XPS core-level shifts at a defect", "host": "α-Al₂O₃", "formula": "Al2O3", "space_group": "R-3c", "defect": "Ga on a site of Al next to N on a site of O", "symbol": "Ga_Al–N_O(+3)", "charge": 3, "series": ["Core-level shifts of N in α-Al₂O₃", "Core-level shifts of Ga in α-Al₂O₃", "Core-level shifts of the host's atoms around a guest on a site of Al next to N on a site of O in α-Al₂O₃"], "method": "Every value is calculated by DFT, and not measured, in the plane-wave PAW program VASP 6.6.1. The cell has 190 sites, on a lattice from r²SCAN in our DFT code, with one mean-value k-point, a cutoff of 410 eV, a finer grid for the density than usual and the PAW files Al_GW, Ga_d_GW, N and O. The start is the lowest state of this charge in an earlier search of many sites, shapes and spins, in r²SCAN and HSE06. Its relaxation is in the meta-GGA r²SCAN, as a closed shell. That state's bonds, charges and core levels are used to choose at most three atoms, within 5.5 Å of the defect. On that structure, r²SCAN, the screened hybrid HSE06 and the GGA PBEsol give each one's binding energy as the difference of two total energies (ΔSCF), without and with a whole core hole. Its electron leaves the cell, the valence electrons relax, and the atoms and the other core electrons are held. The hole has no spin, and there is no spin–orbit coupling. Such an energy holds a constant of the PAW file, so only its shift is given, from a reference in the same supercell. Our own code aligns each cell with the perfect one by its far atoms' core levels, and takes out the potential of a charged defect's images, as Kumagai and Oba's point charges (Phys. Rev. B 89, 195205) in the crystal's calculated static permittivity. Bader charges are from critic2, with the smooth valence density summed in the whole density's basins, so they can differ from all-electron ones. The warm-ups start from neutral atoms' density, which in a charged cell draws a harmless warning from VASP's mixer (BRMIX).", "definitions": "A positive shift is to a higher binding energy. It's that between two peaks of one sample, with one Fermi level, in the limit of few defects. A defect that moves the Fermi level also moves all the peaks together, which isn't counted. A charged defect's own potential is counted, with no screening by free carriers or by a nearby defect of the other sign. The initial-state part is from the Kohn–Sham core level in the ground state, and the screening part is the rest, which is negative where the electrons screen the hole better than at the reference. The final state is the one that an SCF with a closed shell reached, and there are no satellites, widths or intensities. Few atoms lie beside a dilute defect, so a shift doesn't show that its peak could be seen. A small v is a vacancy.", "lab_check": "This method missed its lab check, whose mark was a mean miss of 25%. On 36 shifts of a host's atom with one or two known bonds changed, r²SCAN's mean miss was 0.63 eV, or 56% of the measured shifts' mean size (59% in HSE06 and 52% in PBEsol). Of the 34 that were measured at 0.3 eV or more, it gave 33 the right sign and 1 almost no shift, but it gave the smaller shift of Si–H in silicon the wrong sign. All are lines of O, C, Si, Ge or As, so no metal's line was checked, and none was measured at a lone defect in a bulk crystal. They are of the same bond at a surface, at an interface or in a film, where its strain, screening and charge differ. Our shift was too large in 13 of the 14 where our defect was charged (mostly O–H), and too small in 15 of the 22 where it was neutral. On 6 shifts between two forms of a guest, mostly in heavily doped or implanted samples, r²SCAN's mean miss was 2.55 eV (89%), with every sign right. Most of that miss is from two shifts in SiO₂ between forms of opposite charge, which it made about 2.5 times too large.", "known_error": "In our tests in r²SCAN, a cell about twice as large moved 35 shifts at 16 charged defects by a mean 0.02 eV (1.5% of their mean size) and at most 0.08, and 12 shifts at 6 neutral ones by a mean 0.04 eV (6%) and at most 0.15, at a deep defect in silicon. A cutoff of 600 eV with harder PAW files for the light elements moved 20 shifts by a mean 0.01 eV (0.7%). Like atoms' core levels in the perfect cells differ by up to 0.04 eV, and mostly by under 0.01, so a shift of under 0.1 eV means little. Searching 61 defects again, with three times the random moves, found a lower state at 7 of their 183 stable charges (4%).", "lines": [{"line": "N 1s", "atom": "N1", "which": "the defect's own N", "neighbours_in_r²SCAN": "2 O at 1.49 to 1.51 Å and 3 Al at 2.09 to 2.28 Å", "Bader_charge_in_r²SCAN_e": -0.45, "against": "the line of N_O(-1) in the same crystal", "shift_eV": {"r²SCAN": 8.86, "HSE06": 9.0, "PBEsol": 8.45}, "agreement_between_methods": "The three methods agree on the sign. They span 0.55 eV, or 6% of their mean size.", "parts_in_r²SCAN_eV": {"initial_state": 9.13, "screening": -0.27}, "alignment_and_images_included_in_r²SCAN_eV": 1.35, "reference_sites_in_r²SCAN": [{"neighbours": "4 Al at 1.82 to 1.89 Å", "Bader_charge_e": -2.34}]}, {"line": "Ga 2p", "atom": "Ga2", "which": "the defect's own Ga", "neighbours_in_r²SCAN": "5 O at 1.82 to 2.12 Å", "Bader_charge_in_r²SCAN_e": 1.93, "against": "the line of Ga_Al(0) in the same crystal", "shift_eV": {"r²SCAN": 1.45, "HSE06": 1.45, "PBEsol": 1.42}, "agreement_between_methods": "The three methods agree on the sign. They span 0.03 eV, or 2% of their mean size.", "parts_in_r²SCAN_eV": {"initial_state": 1.53, "screening": -0.08}, "alignment_and_images_included_in_r²SCAN_eV": 0.98, "reference_sites_in_r²SCAN": [{"neighbours": "6 O at 1.90 to 2.05 Å", "Bader_charge_e": 1.98}]}, {"line": "O 1s", "atom": "O3", "which": "the O whose bonds the defect changes most, or one of several such, which is on or near a site of its own, 1.5 Å from the nearest part of the defect", "neighbours_in_r²SCAN": "1 N at 1.49 Å and 3 Al at 1.86 to 2.18 Å", "Bader_charge_in_r²SCAN_e": -1.08, "against": "the line of O in the perfect crystal", "shift_eV": {"r²SCAN": 3.69, "HSE06": 3.8, "PBEsol": 3.58}, "agreement_between_methods": "The three methods agree on the sign. They span 0.22 eV, or 6% of their mean size.", "parts_in_r²SCAN_eV": {"initial_state": 4.16, "screening": -0.47}, "alignment_and_images_included_in_r²SCAN_eV": 0.98, "reference_sites_in_r²SCAN": [{"neighbours": "4 Al at 1.86 to 1.97 Å", "Bader_charge_e": -1.68}]}], "structure_in_r²SCAN": {"shape": "One N lies between the sites, with 2 O at 1.49 to 1.51 Å and 3 Al at 2.09 to 2.28 Å. One Ga lies on a 6-fold site of Al, with 5 O at 1.82 to 2.12 Å. A 4-fold site of O is empty, 1.10 Å from the N and 2.17 Å from the Ga. Those two atoms are 3.17 Å apart. Of the host's other atoms, these have drawn apart: O–Al from 1.97 to 2.75 Å.", "largest_force_eV_per_Å": 0.03, "triplet_above_the_closed_shell_at_this_structure_and_k_point_eV": 3.83, "nearest_and_most_shifted_atoms": {"columns": "atom, x, y and z (Å from the defect's middle), Bader charge (e), and initial-state shift (eV; Al 2p, Ga 2p, N 1s and O 1s) from its own site in the perfect crystal, or for one of the defect's own atoms from its reference", "rows": ["N1 0.176 -0.898 1.072 -0.45 +9.13", "Ga2 -0.485 1.114 -1.293 +1.93 +1.53", "O3 -0.898 -0.452 1.997 -1.08 +4.16", "O4 1.013 -1.617 2.105 -1.10 +4.18", "O5 -1.397 2.533 -1.980 -1.55 +1.37", "O6 1.275 1.114 -1.894 -1.54 +1.48", "O7 -1.162 -0.525 -1.889 -1.54 +1.56", "O8 -1.785 1.028 0.240 -1.58 +1.58", "Al9 -0.476 -1.918 -0.631 +2.51 +1.24", "Al10 2.163 -0.268 1.134 +2.50 +1.62", "Al11 -0.324 1.270 1.586 +2.51 +1.52", "O12 0.365 2.287 0.252 -1.61 +1.54", "O13 0.521 -3.232 0.155 -1.67 +0.89", "Al14 -0.463 -1.806 3.358 +2.52 +1.49", "O15 1.295 0.958 2.418 -1.68 +1.39", "O16 -2.113 -1.856 0.197 -1.67 +1.03"]}, "references": {"Ga_Al(0)": "One Ga lies on a 6-fold site of Al, with 6 O at 1.90 to 2.05 Å.", "N_O(-1)": "One N lies on a 4-fold site of O, with 4 Al at 1.82 to 1.89 Å."}, "primitive_cell_Å": ["-4.7596 0.0000 0.0000", "2.3798 -4.1219 0.0000", "-2.3798 1.3740 4.3321"], "supercell_matrix": [[-2, -3, -1], [0, 2, -1], [3, 0, -1]], "nearest_image_Å": 12.7}, "run_times": ["r²SCAN relaxation in VASP, with core levels and a triplet's single point, 3 runs (190 atoms): 518 to 696 s each on 16 vCPUs (AMD EPYC, Intel Xeon).", "r²SCAN relaxation of the perfect cell in VASP, with core levels (190 atoms): 185 s on 16 vCPUs (Intel Xeon).", "r²SCAN single point in VASP, and its Bader charges in critic2, 4 runs (190 atoms): 443 to 502 s each on 16 vCPUs (AMD EPYC).", "r²SCAN single points without a core hole and with each, in VASP, from a semilocal warm-up, 4 runs (190 atoms): 357 to 896 s each on 16 vCPUs (AMD EPYC, Intel Xeon).", "HSE06 single point without a core hole, in VASP, from a semilocal warm-up, 4 runs (190 atoms): 898 to 1,289 s each on 16 vCPUs (AMD EPYC, Intel Xeon).", "HSE06 single point with a core hole, in VASP, from a semilocal warm-up, 6 runs (190 atoms): 882 to 1,446 s each on 16 vCPUs (AMD EPYC, Intel Xeon).", "PBEsol single points without a core hole and with each, in VASP, from a semilocal warm-up, 4 runs (190 atoms): 316 to 545 s each on 16 vCPUs (AMD EPYC, Intel Xeon).", "PBEsol single point without a core hole, in VASP, from a semilocal warm-up (190 atoms): 137 s on 16 vCPUs (AMD EPYC)."]}